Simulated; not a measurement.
{"formula": "Ag2ZnSiTe4", "space_group": "I-4", "property": "point defect", "of": {"defect": "Te vacancy"}, "method": {"name": "r²SCAN+rVV10 supercell at one k-point, searched from several starting structures in PBEsol, corrected for its size, and set against HSE06's band edges", "program": "VASP 6.6.1, with our DFT code for the band edges and the permittivity, and pydefect 0.10.1 for the correction", "known_error": "Seven anion vacancies' levels were 0.6 eV from measured ones on average; formation energies were 0.5 eV off for Schottky and Frenkel pairs, nearly all in halides, and a like calculation of neutral oxygen vacancies was 0.8 eV off."}, "notes": ["Charges from +2 to −2 were calculated, in a supercell of 48 atoms whose images lie 11.6 Å apart. There, at one mean-value k-point, away from Γ, VASP relaxed 14 defect structures with PBEsol, and then, with r²SCAN+rVV10, the best at each charge that the defect held. A relaxation stops, often at its first step in the second functional, once it is predicted to gain under 4 meV more in the first or 8 meV in the second, and that gain is counted. One that runs out of steps may have up to 50 meV left. The size correction (after Kumagai and Oba) uses a static permittivity of 11.1 to 11.2 by axis.", "The remaining notes are on the crystal's structure and ground state.", "r²SCAN+rVV10 puts Cu's and Ag's filled d levels too high, so such a compound's gap is typically 0.6 to 1.1 eV too narrow, and can close.", "With spin–orbit coupling a gap in r²SCAN+rVV10 is usually too narrow, so it needn't be nearer the real one than the gap without."], "caution": "Some of these results are doubtful; see the notes after them.", "values": {"host_band_gap_eV": 1.56, "stable_charges": [2, 0, -1, -2], "further_charges_may_be_stable": true, "transition_levels": [{"charges": "+2/0", "above_valence_band_eV": 0.01, "below_conduction_band_eV": 1.55}, {"charges": "0/-1", "above_valence_band_eV": 0.98, "below_conduction_band_eV": 0.58}, {"charges": "-1/-2", "above_valence_band_eV": 1.02, "below_conduction_band_eV": 0.54}], "formation_energy_with_fermi_level_at_valence_band_top_eV": {"+2": 2.08, "+1": 2.18, "0": 2.1, "-1": 3.08, "-2": 4.1}, "formation_energy_with_fermi_level_in_mid_gap_eV": 2.1, "growth_for_these_energies": {"favours_the_defect": "most", "chemical_potentials_from_elements_at_0_K_eV": {"Te": 0.0}, "in_equilibrium_with": ["solid Si₂Te₃ from our own calculations", "solid ZnTe from the Materials Project", "solid Ag₈SiTe₆ from Alexandria"]}, "unpaired_electrons": {"+2": 0, "0": 0, "-1": 1, "-2": 0}, "capture_of_a_carrier": {"charge_before": -1, "captures": "hole", "zero_phonon_line_eV": 0.98, "relaxation_energy_eV": 0.46, "mean_phonon_energy_meV": null, "huang_rhys_factor": null, "classical_barrier_to_nonradiative_capture_eV": null, "emission_peak_if_radiative_eV": 0.53, "emission_width_at_300_K_eV": 0.36}}, "structure": {"cell": {"a": 6.303, "c": 11.82}, "sites": [["Ag", "2a", 0, 0, 0], ["Ag", "2c", 0, 0.5, 0.25], ["Zn", "2b", 0, 0, 0.5], ["Si", "2d", 0, 0.5, 0.75], ["Te", "8g", 0.2242, 0.2593, 0.627]], "relaxed_in": "r²SCAN+rVV10", "starting_structure": "a calculated one, made by putting other elements into a structure from the Materials Project or the Crystallography Open Database and relaxing it with the learned potential PET-OMat"}, "ground_state": {"method": "r²SCAN+rVV10", "program": "our DFT code", "energy_above_hull_meV_per_atom": 0, "magnetic_order": "none"}, "notes_on_the_results": {"notes": ["Aligned by the mean electrostatic potential, HSE06's valence-band top lies 0.28 eV below r²SCAN+rVV10's, and its conduction-band bottom 0.19 eV above r²SCAN+rVV10's, whose gap is 1.08 eV with the supercell's settings. These values leave out spin–orbit coupling, which narrows the ground state's gap by 0.18 eV. Unless it is said below, a deep level stays put while those edges move, so its depth changes by that edge's shift.", "The level (+2/0) takes more than one electron at once, but there the charge +1 lies 0.09 eV higher, so near that a negative U isn't shown.", "At a charge of +2, its nearest Si (at first 2.53 Å away) moves about 0.55 Å outwards, its nearest Zn (at first 2.63 Å away) moves about 0.7 Å outwards, and its 2 nearest Ag (at first 2.75 to 2.79 Å away) move about 0.65 Å outwards. At a charge of 0, one Ag atom nearby moves 1.6 Å towards the site, and then has 1 Si at 2.52 Å and 1 Ag at 3.09 Å. At a charge of −1, with one unpaired electron and 67% of the atoms' spin on one Si, two Ag, one Zn and three Te, one Ag atom nearby moves 2.0 Å towards the site, and then has 1 Si at 2.51 Å, 1 Zn at 2.65 Å and 1 Ag at 2.75 Å. At a charge of −2, one Ag atom nearby moves 1.9 Å towards the site, and then has 1 Si at 2.48 Å, 1 Zn at 2.63 Å and 1 Ag at 2.76 Å.", "At a charge of −1 the defect can capture a hole from the valence-band top, which frees 0.98 eV. The atoms then rearrange, by 31.7 amu^½ Å in mass-weighted distance, and give 0.46 eV to phonons, so the emission peaks at 0.53 eV. Of that relaxation, 0.03 eV is the correction for the cell's size, mostly for the ions' polarisation beyond it. The motion and its forces are only those within the cell. An atom moves by 1.5 Å or more, so that distance is too long if a like site lies nearer. By the forces that set off that motion, the phonons' mean energy is 9 meV, and so the Huang–Rhys factor is 53. That makes the band 0.15 eV wide at half its height in the cold, and 0.36 eV at 300 K. The two states' parabolas cross 0.15 eV up, which is the classical barrier to capture without light. Any error in HSE06's gap passes into these energies. One pair of parabolas doesn't describe so long a move, so the phonons' energy, the Huang–Rhys factor and the barrier can't be trusted. In our tests in GaN, this method's emission peaks were 0.15 to 0.9 eV too low.", "That near the valence-band top, and at so high a charge, (+2/0) may not lie in the gap at all, given the error of the correction for the cell's size.", "The level (+2/0) lies inside r²SCAN's own valence band, and would leave the gap if it moved with that edge to HSE06's. The charge −1 is stable by only 0.02 eV, which is within this method's error, so it may not be stable at all. Only the nearest neighbours are listed, so longer bonds may be left out."]}, "run_times": {"this_property": ["Our DFT code, r²SCAN single point, 2 runs (8 atoms): 7 s (36 k-points) and 16 s (200 k-points) on 4 vCPUs (Intel Xeon).", "Our DFT code, r²SCAN single point with band energies, 3 runs (8 atoms): from 10 s (75 k-points, bands at 4 k-points) to 23 s (36 k-points, bands at 62 k-points) on 4 vCPUs (Intel Xeon), summing to 44 s.", "Our DFT code, HSE06 single point with band energies (8 atoms, 75 k-points, bands at 4 k-points): 75 s on 16 vCPUs (Intel Xeon).", "Our DFT code, r²SCAN DFPT Γ-point phonons, permittivity and Born charges with their ground state (8 atoms, 5×5×5 k-mesh, 6×6×6 k-mesh for the field's response in a reduced basis): 12 min on 16 vCPUs (Intel Xeon).", "pydefect, finite-size charge corrections, 16 runs: 2 to 3 s each on 4 vCPUs (AMD EPYC), summing to 35 s.", "Its runs, timed or not, include those on the perfect crystal, and any on an element, but not those behind its hull of competing phases."]}}